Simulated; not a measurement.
{"formula": "TiOF2", "space_group": "C222_1", "property": "electric field gradients and quadrupole couplings", "method": {"name": "r²SCAN", "program": "dft", "known_error": "In our tests on 74 crystals, 83 quadrupole couplings of various elements lay typically 10% from the measured ones, and within 25% four times in five, though small ones can be far off."}, "notes": ["The gradients are for atoms at rest. Vzz is the tensor's principal value of largest size. A coupling is the size of eQVzz/h, for the isotope's tabulated quadrupole moment Q (Stone, IAEA, INDC(NDS)-0833, 2021). A site's number counts its element's sites in the structure's order.", "The remaining notes are on the crystal's structure and ground state.", "In a wide-gap oxide of Ti, V, Nb, Ta, Mo or W, the gap in r²SCAN is typically 0 to 15% below the measured edge of absorption, by our tests."], "caution": "The crystal's structure or ground state is in some doubt; see the notes after the results.", "values": {"sites": {"Ti": {"Vzz_1e21_V_per_m2": -3.83, "asymmetry": 0.47, "Vzz_axis": "at 58° to its shortest bond (to O)", "isotope": "49Ti", "quadrupole_coupling_size_MHz": 22.9, "highest_NQR_line_MHz": 4.79}, "O1": {"Vzz_1e21_V_per_m2": 1.36, "asymmetry": 0.31, "isotope": "17O", "quadrupole_coupling_size_MHz": 0.843, "highest_NQR_line_MHz": 0.248}, "O2": {"Vzz_1e21_V_per_m2": 2.02, "asymmetry": 0.17, "isotope": "17O", "quadrupole_coupling_size_MHz": 1.25, "highest_NQR_line_MHz": 0.373}, "F1": {"Vzz_1e21_V_per_m2": 5.39, "asymmetry": 0.77}, "F2": {"Vzz_1e21_V_per_m2": -5.91, "asymmetry": 0.79}, "F3": {"Vzz_1e21_V_per_m2": 8.04, "asymmetry": 0.42}}}, "structure": {"cell": {"a": 4.936, "b": 8.914, "c": 9.032}, "sites": [["Ti", "8c", 0.2237, 0.153, 0.3775], ["O", "4a", 0.6994, 0, 0], ["O", "4b", 0, 0.6472, 0.25], ["F", "4b", 0, 0.0221, 0.25], ["F", "4b", 0, 0.2903, 0.25], ["F", "8c", 0.1258, 0.1896, 0.9918]], "relaxed_in": "r²SCAN", "starting_structure": "a calculated one from the Alexandria database"}, "ground_state": {"method": "r²SCAN", "program": "dft", "energy_above_hull_meV_per_atom": 28, "magnetic_order": "none"}, "notes_on_the_results": {"notes": ["The remaining notes are on the crystal's structure and ground state.", "The crystal's relaxation moved far from the starting structure.", "The crystal's relaxation began in space group P2_1 with 16 atoms in the primitive cell, and ended within 0.03 Å of the higher symmetry of space group C222_1.", "The crystal lies 28 meV per atom above another structure of this formula, one from our own calculations in space group P3_121."]}, "run_times": {"this_property": ["r²SCAN single point with electric field gradients (16 atoms, 180 k-points): 33 s on 4 vCPUs (Intel Xeon)."]}}